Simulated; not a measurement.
{"title": "NH₂(g) + H* → NH₃(g), at a surface C atom on H-covered 4H-SiC(000-1)", "sort": "abstraction by a radical", "process": "epitaxy on 4H-SiC from the vapour, or its doping, pretreatment or contamination", "equation": "NH₂(g) + H* → NH₃(g)", "surface": "H-covered 4H-SiC(000-1): the face that ends in C. Each dangling bond bears H. The site is a surface C atom. In the equation, * marks a group on the surface.", "molecules": ["the amino radical"], "series": [{"series": "abstraction by a radical, as the reaction changes (crystal: 4H-SiC; face: (000-1); cover of the other sites: H; at a surface C atom)", "what_changes": "the reaction", "here": "NH₂(g) + H* → NH₃(g)"}, {"series": "abstraction by a radical, as the face changes (reaction: NH₂(g) + H* → NH₃(g); crystal: 4H-SiC; cover of the other sites: H)", "what_changes": "the face", "here": "(000-1), at a surface C atom"}, {"series": "abstraction by a radical, as the crystal changes (reaction: NH₂(g) + H* → NH₃(g); face: (000-1); cover of the other sites: H)", "what_changes": "the crystal", "here": "4H-SiC, at a surface C atom"}], "method": {"slab": "The slab has 8 atomic layers, and was built at the bulk's r²SCAN+rVV10 lattice constants. Its lowest two layers are held, as is the underside's ending of H. The top's reconstruction and cover were chosen, and weren't tested against others. For this record DFT relaxed all but the 36 held atoms of the slab's 120 (Si₄₈C₄₈H₂₄), in a periodic cell of 10.65 by 10.65 Å at 120° (0.98 nm²) that is 27.5 Å high. Any DFT that went into making the slab beforehand, as for its lattice constants, was done in our DFT code, another plane-wave PAW code.", "dft": "Plane-wave PAW DFT in VASP 6.6.1, with a cutoff of 500 eV, a 2×2 mesh of k-points shifted from Γ by 0.5 and 0.5 of a step, Gaussian smearing of 0.02 eV and a dipole correction. Each gas is one molecule in a box, at the same cutoff. The PAW datasets are VASP's C_GW_new, H_GW, N_GW_new and Si, whose projectors are applied in real space on slabs. Structures were converged on r²SCAN+rVV10's own forces, to 0.03 eV/Å unless a doubt says otherwise, by our optimiser, in which a learned potential only chooses the next point. Each energy is then a single point from a fresh start, with its total moment held at a whole number. Where a closed shell on a slab had orbitals that polarise easily, or a narrow gap, a start with opposed moments was tried too, and a triplet if that won, if the gap was narrow or, in r²SCAN+rVV10, if one atom had filled and empty levels close together. A molecule with a small gap was tried at other total moments. Other methods began from r²SCAN+rVV10's moments, and on a slab kept an open shell's total. The lowest state is given, and that search can miss a lower one. The values in HSE06-D3(BJ), rev-vdW-DF2 and RPBE are such single points on r²SCAN+rVV10's structures, and not those methods' own minima or saddles. RPBE has no dispersion term, so can put a state that dispersion binds, as it does a large adsorbed molecule, far too high. Short launches in RPBE start each run, seed its spins, and print the charges of r²SCAN+rVV10's orbitals, which they then hold still. Their energies and forces, of which VASP can warn, aren't used.", "search": "Paths were searched with the potential PET-MAD (PET-MAD-S 1.6, learned from r²SCAN without spin), with D3(BJ) added. From 1 choice of reacting atoms it relaxed 101 poses with the bonds half made, tried to climb from 7 of them to saddles, and drove the bonds from 10 other starts, and found 12 paths, repeats included. 2 of the lowest paths were then tried in DFT. The record gives one that runs downhill from the gas if there is one, and otherwise the lowest, preferring those without side reactions. Each saddle has a negative curvature in DFT, and was followed down on both sides. A lower path, or another reaction altogether, may exist. Any barrier between the gas and the path's start wasn't searched for in DFT.", "clusters": "A value “on a cluster” is the slab's in HSE06-D3(BJ), plus the named method's less HSE06-D3(BJ)'s on CH12NSi3, which is cut from each structure around the reacting atoms, with H on its 9 cut bonds. A gas is its own cluster. Those runs are PySCF's, all-electron and scalar-relativistic (X2C), with density fitting and no counterpoise correction. The functionals are in x2c-TZVPPall with added diffuse functions, and the VV10 and rVV10 terms are evaluated on densities that were converged without them. CCSD(T) is on restricted Hartree–Fock orbitals in x2c-TZVPPall, with a frozen core, and without the empty natural orbitals that MP2 and HSE06 hardly fill. MP2 adds those orbitals and the step to x2c-QZVPPall with diffuse functions, without extrapolating. Whatever the cluster leaves out, such as most of a molecule's binding by dispersion, stays the hybrid's. As a test of the cut, the change from r²SCAN+rVV10 to HSE06-D3(BJ) in the reaction energy differs by 0.01 eV between cluster and slab, or 1% of that value. In six other cases, ωB97M-V's values on a cluster lay a mean 0.07 eV (6%) from its values on the whole slab in our DFT code, mostly binding more, and 0.19 eV (25%) for one adsorption.", "zero_point_terms": "They are harmonic, from the vibrations of 8 atoms at and around the reacting bonds, with all the others held. Each is for r²SCAN+rVV10's own states, and needn't suit a method whose value is between others. DFT's are from central differences of 0.03 Å, which soften the turning of an X–H, so that a free H₂'s or HF's reads up to about 200i cm⁻¹. "}, "known_errors": ["This sort of step missed our check against measurements. Against 3 measured activation energies for an H atom to take hydrogen from silicon or diamond, with zero-point terms added and the lowest of our mechanisms for each, r²SCAN+rVV10 was off by 0.15 eV on average (131% of their mean size), and too low in each. Most of that error is diamond's, as silicon has almost no barrier. These checks, and any counts of repeated searches, are from calculations in our DFT code, another code. On our DFT code's structures for 81 cases, VASP's barriers and energies differed from that code's by a mean 0.016 eV in r²SCAN+rVV10 (1.4% of their mean size), by 0.009 eV or less in HSE06-D3(BJ) and RPBE (under 1%), and by 0.031 eV in rev-vdW-DF2 (3%). In the 38 quickest of 64 cases that were repeated whole, r²SCAN+rVV10's values differed by a median 0.013 eV (1%). But three of those searches ended with another path or site, and had values up to fourfold, or 1.5 eV, apart.", "In 94 random steps of this kind, a second search with two to four times the tries found a path more than 0.1 eV lower, or one with no barrier, in 6, where barriers averaged 1.0 eV. Six slower ones hadn't ended, and neither search can find a mechanism that wasn't among its routes.", "In our DFT code, a finer k-mesh moved barriers and reaction energies by under 0.01 eV on average (under 1%), and by 0.17 eV at most.", "Energies are electronic ones, extrapolated to no smearing, with no zero-point, thermal or entropy terms and no spin–orbit coupling. They hold for this slab and coverage, and the slab's size wasn't varied for this case."], "reacting_bonds": {"site_and_mechanism": "the radical bonds to the H atom", "bonds_to_form": ["N121–H119"], "bonds_to_break": ["C6–H119"]}, "outcome": "One saddle was found on the path. The path's largest rise is from the path's end to the products apart.", "values": [{"quantity": "barrier", "definition": "The energy of the saddle less that of the path's start.", "eV": {"r²SCAN+rVV10": 0.08, "CCSD(T) on a cluster": 0.3, "HSE06-D3(BJ)": 0.15, "rev-vdW-DF2": -0.05, "RPBE": 0.07, "ωB97M-V on a cluster": 0.3}, "agreement": "The slab's 3 methods with dispersion disagree on the sign, and span 0.20 eV.", "zero_point_term_to_add_eV": {"r²SCAN+rVV10": -0.06}}, {"quantity": "saddle's energy from the gas", "definition": "The energy of the saddle less that of the reactants apart. It's negative where the saddle lies below the gas's level.", "eV": {"r²SCAN+rVV10": -0.08, "CCSD(T) on a cluster": 0.18, "HSE06-D3(BJ)": -0.01, "rev-vdW-DF2": -0.24, "RPBE": 0.1, "ωB97M-V on a cluster": 0.16}, "agreement": "The slab's 3 methods with dispersion agree on the sign, and span 0.23 eV. RPBE, without dispersion, has the opposite sign to r²SCAN+rVV10. CCSD(T) on a cluster has the opposite sign to r²SCAN+rVV10. ωB97M-V on a cluster has the opposite sign to r²SCAN+rVV10.", "zero_point_term_to_add_eV": {"r²SCAN+rVV10": -0.03}}, {"quantity": "reverse barrier", "definition": "The energy of the saddle less that of the path's end.", "eV": {"r²SCAN+rVV10": 0.54, "CCSD(T) on a cluster": 0.71, "HSE06-D3(BJ)": 0.61, "rev-vdW-DF2": 0.49, "RPBE": 0.62, "ωB97M-V on a cluster": 0.73}, "agreement": "The slab's 3 methods with dispersion span 0.12 eV, or 22% of r²SCAN+rVV10's value.", "zero_point_term_to_add_eV": {"r²SCAN+rVV10": -0.17}}, {"quantity": "largest rise", "definition": "Each method's own largest rise from one state to a later one, between the reactants and the products, among the states that it calculated. In r²SCAN+rVV10 it's from the path's end to the products apart.", "eV": {"r²SCAN+rVV10": 0.22, "CCSD(T) on a cluster": 0.3, "HSE06-D3(BJ)": 0.24, "rev-vdW-DF2": 0.23, "RPBE": 0.1, "ωB97M-V on a cluster": 0.3}, "agreement": "The slab's 3 methods with dispersion span 0.02 eV, or 9% of r²SCAN+rVV10's value.", "zero_point_term_to_add_eV": {"r²SCAN+rVV10": -0.02}}, {"quantity": "adsorption energy", "definition": "The energy of the path's start less that of the reactants apart. It's negative where the gas binds, before it reacts. Only places near the reacting sites were searched.", "eV": {"r²SCAN+rVV10": -0.16, "CCSD(T) on a cluster": -0.13, "HSE06-D3(BJ)": -0.16, "rev-vdW-DF2": -0.19, "RPBE": 0.03, "ωB97M-V on a cluster": -0.14}, "agreement": "The slab's 3 methods with dispersion agree on the sign, and span 0.03 eV, or 19% of r²SCAN+rVV10's value.", "zero_point_term_to_add_eV": {"r²SCAN+rVV10": 0.03}}, {"quantity": "reaction energy", "definition": "The energy of the products apart less that of the reactants apart. It's negative where the step releases energy. The surface after was relaxed from this path's end, and may not be in its lowest form.", "eV": {"r²SCAN+rVV10": -0.41, "CCSD(T) on a cluster": -0.33, "HSE06-D3(BJ)": -0.39, "rev-vdW-DF2": -0.5, "RPBE": -0.51, "ωB97M-V on a cluster": -0.36}, "agreement": "The slab's 3 methods with dispersion agree on the sign, and span 0.11 eV, or 27% of r²SCAN+rVV10's value. RPBE, without dispersion, has the same sign as r²SCAN+rVV10.", "zero_point_term_to_add_eV": {"r²SCAN+rVV10": 0.12}}, {"quantity": "reaction energy before anything leaves", "definition": "The energy of the path's end less that of the reactants apart.", "eV": {"r²SCAN+rVV10": -0.62, "CCSD(T) on a cluster": -0.53, "HSE06-D3(BJ)": -0.63, "rev-vdW-DF2": -0.73, "RPBE": -0.52, "ωB97M-V on a cluster": -0.57}, "agreement": "The slab's 3 methods with dispersion agree on the sign, and span 0.11 eV, or 18% of r²SCAN+rVV10's value. RPBE, without dispersion, has the same sign as r²SCAN+rVV10.", "zero_point_term_to_add_eV": {"r²SCAN+rVV10": 0.14}}, {"quantity": "desorption energy of what leaves", "definition": "The energy of the products apart less that of the path's end. It includes the surface's relaxation afterwards, and no barrier to it was searched for.", "eV": {"r²SCAN+rVV10": 0.22, "CCSD(T) on a cluster": 0.2, "HSE06-D3(BJ)": 0.24, "rev-vdW-DF2": 0.23, "RPBE": 0.01, "ωB97M-V on a cluster": 0.21}, "agreement": "The slab's 3 methods with dispersion agree on the sign, and span 0.02 eV, or 9% of r²SCAN+rVV10's value.", "zero_point_term_to_add_eV": {"r²SCAN+rVV10": -0.02}}], "rate_constants": {"about": "log₁₀ of rates in s⁻¹ over one saddle at one site, by harmonic transition-state theory. Each takes its method's energies, and r²SCAN+rVV10's quantum vibrations of the atoms that the zero-point terms cover, with those under 50 cm⁻¹ raised to that. The spread is that of the methods with dispersion. It isn't the whole error, since tunnelling, other paths, anharmonic motion and the other atoms' entropy are left out. None is given where a barrier is too low for the theory, or from a molecule that the method binds by under 3kT. They haven't been checked against measurements, and aren't rates of growth or etching.", "tables": [{"of": "From the gas over the saddle. It's for a free site and an ideal gas at 1 Torr, and holds while adsorbed molecules mostly desorb again. None is given where they would mostly fill the site.", "rates": [{"celsius": 1100, "log10_per_second": {"r²SCAN+rVV10": 4.7, "CCSD(T) on a cluster": 3.8, "HSE06-D3(BJ)": 4.5, "rev-vdW-DF2": null, "RPBE": 4.1, "ωB97M-V on a cluster": 3.8}}, {"celsius": 1350, "log10_per_second": {"r²SCAN+rVV10": 4.8, "CCSD(T) on a cluster": 4.0, "HSE06-D3(BJ)": 4.6, "rev-vdW-DF2": null, "RPBE": 4.2, "ωB97M-V on a cluster": 4.0}}, {"celsius": 1600, "log10_per_second": {"r²SCAN+rVV10": null, "CCSD(T) on a cluster": 4.2, "HSE06-D3(BJ)": 4.7, "rev-vdW-DF2": null, "RPBE": 4.4, "ωB97M-V on a cluster": 4.2}}]}]}, "notes": ["In the potential, 10 of the 12 paths that were found reached the product with no saddle.", "HSE06-D3(BJ)'s exact exchange is on VASP's coarser grid (PRECFOCK = Fast). "], "states": {"about": "All of these are r²SCAN+rVV10's, unless a key names another method. An atom's number is its place in the cell, and a bonded neighbour is any atom within about 1.3 times the sum of the covalent radii, which at a saddle can be a mere contact. Energies count from the surface before the step, with any arriving gas far away. An imaginary wavenumber is from DFT's curvature along a direction that the optimiser's model gave, so its size is roughly a lower limit. Stiff vibrations are the harmonic ones above 1300 cm⁻¹, of the atoms around the reacting bonds alone. An atom's moment is that within its Voronoi cell. A slab's gap and edges are those of the whole thin slab at its k-points, surface states and underside included, so they aren't the material's own. Those points omit Γ, so they can overstate even the slab's gap, and serve only to compare states. Where a molecule has no bound empty level, its LUMO is a state of its box. The dipole is the whole cell's, and is positive where its positive end is on top. Bader's charges are from VASP's smooth valence density, in basins that critic2 found, and in tests lay up to 0.23 e from those of our DFT code (about 6% of Si's, and 10% of H's). ", "in_order": [{"state": "the surface before the step", "is": "a minimum", "lengths_Å": {"C6–H119": 1.1}, "stiff_vibrations_per_cm": [2989], "bonded_neighbours_Å": {"C6": "H119 1.10, Si20 1.87, Si17 1.87, Si16 1.87", "H119": "C6 1.10"}, "bader_charges_e": {"C6": -2.11, "H119": 0.03}, "gap_eV": {"r²SCAN+rVV10": 3.24, "HSE06-D3(BJ)": 3.81}, "band_edges_from_the_vacuum_eV": {"r²SCAN+rVV10": {"highest_filled": -4.18, "lowest_empty": -0.94}, "HSE06-D3(BJ)": {"highest_filled": -4.56, "lowest_empty": -0.75}}, "dipole_e_Å": 1.11}, {"state": "the arriving gas", "is": "a molecule of NH₂", "stiff_vibrations_per_cm": [1528, 3344, 3433], "bonded_neighbours_Å": {"N121": "H122 1.03, H123 1.03"}, "bader_charges_e": {"N121": -0.79}, "moments_muB": {"molecule": 1.0, "N121": 0.86}, "homo_lumo_gap_eV": {"r²SCAN+rVV10": 3.94, "HSE06-D3(BJ)": 5.16}}, {"state": "the path's start", "is": "a minimum", "energy_eV": -0.16, "lengths_Å": {"N121–H119": 2.19, "C6–H119": 1.11}, "stiff_vibrations_per_cm": [1519, 2897, 3338, 3425], "bonded_neighbours_Å": {"C6": "H119 1.11, Si20 1.87, Si17 1.87, Si16 1.87", "H119": "C6 1.11", "N121": "H123 1.03, H122 1.03"}, "bader_charges_e": {"C6": -2.14, "H119": 0.07, "N121": -0.81, "sum over the atoms from the gas": -0.03}, "moments_muB": {"cell": 1.0, "N121": 0.81}, "gap_eV": {"r²SCAN+rVV10": 0.73, "HSE06-D3(BJ)": 1.49}, "dipole_e_Å": 0.99}, {"state": "the saddle", "is": "a saddle", "energy_eV": -0.08, "lengths_Å": {"N121–H119": 1.42, "C6–H119": 1.23}, "angles_deg": {"C6–H119–N121": 173}, "imaginary_wavenumber_per_cm": 777, "stiff_vibrations_per_cm": [1522, 3353, 3445], "bonded_neighbours_Å": {"C6": "H119 1.23, Si20 1.86, Si17 1.86, Si16 1.86", "H119": "C6 1.23", "N121": "H123 1.03, H122 1.03"}, "bader_charges_e": {"C6": -2.2, "H119": 0.23, "N121": -0.95}, "moments_muB": {"cell": 1.0, "N121": 0.53, "C6": 0.24}, "gap_eV": {"r²SCAN+rVV10": 0.96, "HSE06-D3(BJ)": 1.64}, "dipole_e_Å": 0.97}, {"state": "the path's end", "is": "a minimum", "energy_eV": -0.62, "lengths_Å": {"N121–H119": 1.02, "C6–H119": 2.24}, "stiff_vibrations_per_cm": [1649, 1655, 3354, 3501, 3553], "bonded_neighbours_Å": {"C6": "Si20 1.84, Si17 1.84, Si16 1.84", "H119": "N121 1.02", "N121": "H122 1.02, H123 1.02, H119 1.02"}, "bader_charges_e": {"C6": -2.21, "H119": 0.44, "N121": -1.27}, "moments_muB": {"cell": 1.0, "C6": 0.66}, "gap_eV": {"r²SCAN+rVV10": 1.17, "HSE06-D3(BJ)": 1.83}, "dipole_e_Å": 0.89}, {"state": "the surface after the step", "is": "a minimum", "bonded_neighbours_Å": {"C6": "Si16 1.84, Si17 1.84, Si20 1.84"}, "bader_charges_e": {"C6": -2.21}, "moments_muB": {"cell": 1.0, "C6": 0.74}, "gap_eV": {"r²SCAN+rVV10": 1.29, "HSE06-D3(BJ)": 1.94}, "band_edges_from_the_vacuum_eV": {"r²SCAN+rVV10": {"highest_filled": -4.28, "lowest_empty": -2.99}, "HSE06-D3(BJ)": {"highest_filled": -4.64, "lowest_empty": -2.7}}, "dipole_e_Å": 1.06}, {"state": "the leaving gas", "is": "a molecule of NH₃", "lengths_Å": {"N121–H119": 1.01}, "stiff_vibrations_per_cm": [1661, 1664, 3447, 3569, 3570], "bonded_neighbours_Å": {"H119": "N121 1.01", "N121": "H123 1.01, H122 1.01, H119 1.01"}, "bader_charges_e": {"H119": 0.41, "N121": -1.24}, "homo_lumo_gap_eV": {"r²SCAN+rVV10": 6.21, "HSE06-D3(BJ)": 6.75}}]}, "structures": {"about": "Positions in Å of the reacting groups and the atoms that hold them, with the vacuum along +z. The slab is periodic in its plane, so two bonded atoms may be printed a cell apart. The minima and saddles are r²SCAN+rVV10's.", "the path's start": "C6 3.55 3.07 15.63; Si16 4.44 1.53 15.04; Si17 1.78 3.07 15.05; Si20 4.44 4.61 15.05; H119 3.55 3.05 16.74; N121 3.16 3.82 18.75; H122 4.04 4.32 18.90; H123 2.57 4.53 18.30", "the saddle": "C6 3.55 3.07 15.59; Si16 4.44 1.53 15.04; Si17 1.77 3.07 15.04; Si20 4.44 4.61 15.05; H119 3.53 2.97 16.82; N121 3.54 3.02 18.24; H122 4.46 3.46 18.37; H123 2.89 3.80 18.37", "the path's end": "C6 3.55 3.08 15.48; Si16 4.45 1.52 15.05; Si17 1.76 3.07 15.05; Si20 4.45 4.63 15.05; H119 3.65 3.15 17.72; N121 3.72 3.26 18.74; H122 4.63 3.68 18.92; H123 3.03 3.95 19.00"}, "run_times": ["relaxations with the learned potential PET-MAD and D3(BJ) (120 atoms): 32 s on 8 vCPUs (AMD EPYC).", "search for the step's paths with the learned potential PET-MAD and D3(BJ) (123 atoms): 674 s on 16 vCPUs (Intel Xeon).", "single points of a molecule or a capped cluster in HSE06-D3(BJ), ωB97M-V, r²SCAN+rVV10, in a triple-zeta basis, in PySCF, 7 runs (3 to 17 atoms): 9 to 211 s each on 8 vCPUs (AMD EPYC, Intel Xeon).", "CCSD(T) of a molecule or a capped cluster in a triple-zeta basis, with MP2 in a quadruple-zeta one, in PySCF, 3 runs (3 to 14 atoms): 6 to 56 s each on 8 vCPUs (AMD EPYC, Intel Xeon).", "CCSD(T) of a molecule or a capped cluster in a triple-zeta basis, with MP2 in a quadruple-zeta one, in PySCF, 4 runs (13 to 17 atoms): 130 to 556 s each on 16 vCPUs (AMD EPYC)."]}